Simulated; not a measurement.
{"formula": "Ga3AlAs4", "space_group": "P-43m", "property": "surface energy and band edges", "of": {"face": "(1 1 0)", "terminations": ["Ga2As2, with GaAlAs2 at 2.00 Å beneath it as cut", "GaAlAs2, with Ga2As2 at 2.00 Å beneath it as cut"]}, "method": {"name": "r²SCAN on a slab, with HSE06 for the band edges that are marked so", "program": "dft", "known_error": "In our tests on ten faces, ionisation energies were on average 0.4 eV off in HSE06 and 0.8 in r²SCAN, and up to 1.1 and 1.7 too low (MgO), and seven faces' affinities 0.3 and 0.4 eV off on average, and up to 0.9 and 1.2; the surface energy is untested."}, "notes": ["The cut breaks 6.6 Ga–As (2.46 Å) and 2.2 Al–As (2.45 Å) bonds per nm², for the two new faces together.", "The slab's two sides differ, so its energy and stress are their means, and any pair of numbers is in the order of the terminations.", "The slab is bare and stoichiometric. A learned potential (PET-OMat) chose its cut and starting positions, from which r²SCAN relaxed it, with its middle held. A reconstruction may have been missed.", "The remaining notes are on the crystal's structure and ground state.", "The gap in r²SCAN is typically 20 to 30% too narrow, by our tests."], "structure": {"cell": {"a": 5.671}, "sites": [["Ga", "3c", 0, 0.5, 0.5], ["Al", "1a", 0, 0, 0], ["As", "4e", 0.2498, 0.2498, 0.2498]], "relaxed_in": "r²SCAN", "starting_structure": "an ordered model of a disordered alloy, made by putting other elements into a structure from the Materials Project or the Crystallography Open Database and relaxing it with the learned potential PET-OMat", "slab": {"atoms": 40, "thickness_A": 20.0, "surface_cell": {"a": 5.67, "b": 8.02, "gamma": 90.0}}}, "values": {"mean_surface_energy_J_per_m2": 0.75, "ionisation_energy_eV": [5.28, 5.23], "electron_affinity_eV": [3.98, 3.94], "ionisation_energy_hse06_eV": [5.45, 5.41], "electron_affinity_hse06_eV": [3.79, 3.75], "mean_tensile_surface_stress_averaged_over_directions_N_per_m": 0.5, "outer_atoms_move_out_from_slab_middle_A": [{"As": 0.22, "Ga": -0.46}, {"As": 0.23, "Ga": -0.44, "Al": -0.45}]}, "ground_state": {"method": "r²SCAN", "program": "dft", "energy_above_hull_meV_per_atom": 3, "magnetic_order": "none"}, "run_times": {"this_property": ["The learned potential PET-OMat, first guess at the structure, which DFT may not use (8 atoms): 8 s on 4 vCPUs (Intel Xeon).", "The learned potential PET-OMat, screening and relaxations of candidate slabs, 4 runs (at most 128 atoms): from 40 s (1 face) to 4.9 min (9 faces) on 16 vCPUs, summing to 7.0 min.", "r²SCAN single point, 7 runs (cell with vacuum): from 25 s (40 atoms, 12 k-points) to 2.9 min (64 atoms, 42 k-points) on 16 vCPUs (AMD EPYC), summing to 9.2 min.", "r²SCAN single point, 12 runs: from 8 s (8 atoms, 72 k-points) to 90 s (48 atoms, 9 k-points, cell with vacuum) on 4 vCPUs (AMD EPYC), summing to 7.0 min.", "r²SCAN relaxation in a fixed cell, 4 runs (cell with vacuum): from 8 s (24 atoms, 9 k-points, 5 steps) to 22 s (40 atoms, 6 k-points, 4 steps) on 16 vCPUs (AMD EPYC), summing to 58 s.", "r²SCAN single point with band energies, 2 runs (cell with vacuum): 25 s (32 atoms, 16 k-points, bands at 20 k-points) and 42 s (40 atoms, 12 k-points, bands at 22 k-points) on 16 vCPUs (AMD EPYC).", "r²SCAN single point with band energies, 2 runs (8 atoms, bands at 1 k-point): 6 s (54 k-points) and 7 s (5×5×5 k-mesh) on 4 vCPUs (AMD EPYC).", "HSE06 single point with band energies (8 atoms, 5×5×5 k-mesh, bands at 1 k-point): 21 s on 16 vCPUs (AMD EPYC).", "HSE06 single point, 2 runs (24 atoms, cell with vacuum): 2.4 min (9 k-points) and 5.1 min (6 k-points) on 16 vCPUs (AMD EPYC).", "Together these used 7.5 vCPU-hours.", "These runs were for 5 cuts of its faces together."]}}